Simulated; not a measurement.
{"material": "amorphous Si₇₀Sc₃₀ oxynitride with 6% N", "family": "silicate, aluminate and oxynitride glasses", "design": {"Al": 0, "Mg": 0, "Sr": 0, "La": 0, "Y": 0, "Sc": 30, "Ta": 0, "Ti": 0, "nitrogen": 6}, "nominal_atomic_percent": {"Si": 25.04, "Sc": 10.73, "O": 60.38, "N": 3.85}, "method": "A learned potential (a NEP fitted to r²SCAN) cooled 16 melts of about 400 atoms from 3978 K at 7 K/ps in LAMMPS. Anions were kept from pairing in the melts, and any percentage of N in the name is of the anions. The densities and neighbours are the potential's, at 300 K, over the 16 that stayed amorphous. The mean coordination counts the anions around a cation, which lie within 2.75 Å of Sc and 2.1 Å of Si, or 0.1 Å more for nitrogen. The neighbours are counted in the same way. The rest are means over small cells, which the potential quenched faster. r²SCAN in the DFT code relaxed the atoms without spin, in a cell whose volume the potential had set, and HSE06 was run on the result. A gap lies between a cell's highest filled and lowest empty levels at Γ, so tail and defect states count. The formation energy is from the elements' crystals and O₂ and N₂ molecules, with no correction. The quench is many orders of magnitude faster than any real melt's, and the glass has no hydrogen or pores, so a deposited film may be denser or lighter. This composition may crystallise, unmix or lose nitrogen when it is really melted.", "check_against_measurements": {"summary": "This method's density was compared with 56 measurements on bulk silicate, aluminate and oxynitride glasses, of which 23 were new after the potential's last refit. It was 4% low on average and 11% low at worst, in the only glass with Ta, and a change between two glasses was off by 3.7% (root mean square). Only one glass had Ti, and every one with nitrogen also had Mg, Sr, Sc, Y or La. The number density is the same quantity over the known mean mass, so it has the same errors. No deposited film was compared, and nor was any gap, formation energy or coordination number.", "properties": {"density": {"bar": "met", "least_change_taken_as_resolved": "8%"}, "number density": {"bar": "met", "least_change_taken_as_resolved": "8%"}}}, "density_g_per_cm3": {"mean": 2.659, "standard_error": 0.011}, "atoms_per_nm3": {"mean": 72.62, "standard_error": 0.292}, "mean_coordination": {"mean": 4.441, "standard_error": 0.011}, "formation_energy_ev_per_atom": {"mean": -2.994, "standard_error": 0.012}, "r2scan_gap_ev": {"mean": 3.697, "standard_error": 0.066}, "hse06_gap_ev": {"mean": 4.922, "standard_error": 0.068}, "each_glass_density_g_per_cm3": [2.618, 2.662, 2.585, 2.641, 2.698, 2.661, 2.696, 2.614, 2.704, 2.641, 2.696, 2.754, 2.658, 2.652, 2.651, 2.618], "neighbours": {"Sc": {"O": {"number": 5.208, "distance_angstrom": 2.153}, "N": {"number": 0.254, "distance_angstrom": 2.217}}, "Si": {"O": {"number": 3.629, "distance_angstrom": 1.633}, "N": {"number": 0.374, "distance_angstrom": 1.715}}}, "small_cells": {"asked": 6, "relaxed": 6, "with_hse06": 6, "whose_relaxation_ended_early": 0, "with_crystalline_order": 0}, "run_times": ["a learned potential's quench at 7 K/ps in LAMMPS, 4 melts to a run, 4 runs (397 to 400 atoms): 2,859 to 3,387 s each on 4 vCPUs (AMD EPYC).", "a learned potential's quench of 6 small cells in LAMMPS (81 atoms): 245 s on 4 vCPUs (AMD EPYC).", "r²SCAN relaxation, 6 runs (81 atoms): 31 to 70 s each on 16 vCPUs (Intel Xeon).", "r²SCAN single point, 6 runs (81 atoms): 9 to 18 s each on 16 vCPUs (Intel Xeon).", "HSE06 single point, 6 runs (81 atoms): 18 to 40 s each on 16 vCPUs (Intel Xeon)."]}